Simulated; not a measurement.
{"formula": "K7CaGd2B15O30", "space_group": "R32", "property": "Mössbauer parameters", "of": {"nucleus": "155Gd"}, "method": {"name": "r²SCAN", "program": "dft", "known_error": "In our tests its isomer shifts missed 17 measured ones by 0.02 mm/s on average, of a range of 0.7."}, "notes": ["The parameters are for atoms at rest. Velocities are for the γ ray of 86.5 keV. The coupling is eQVzz, for the ground level's tabulated quadrupole moment Q of +1270 mb (Stone, IAEA, INDC(NDS)-0833, 2021).", "The isomer shift is against a source in SmPd₃, from the density at the nucleus by a straight line that is fitted to the measured shifts of 17 sites. Thirteen of those sites are in closely related silicides, and none is in an oxide. In our tests on three metals, Vzz was 0.4 to 1.6 times the measured one.", "Spin–orbit coupling is left out, which can move the gradients at and beside Gd. In our tests it moved some heavy elements' by next to nothing, and Bi's in Bi₂Se₃ by over half.", "The gradients are those of the magnetic state, whose order, uneven filling of the orbitals or slight distortion can give a site a gradient or an asymmetry that the structure's symmetry forbids.", "The remaining notes are on the crystal's structure and ground state.", "The gap in r²SCAN is typically 20 to 30% too narrow, by our tests.", "r²SCAN can choose the wrong magnetic order, or give one to a crystal that really has none."], "caution": "The crystal's structure or ground state is in some doubt; see the notes after the results.", "structure": {"cell": {"a": 13.43, "c": 14.934}, "sites": [["K", "3a", 0, 0, 0], ["K", "9d", 0.4967, 0, 0], ["K", "9e", 0.4687, 0, 0.5], ["Ca", "3b", 0, 0, 0.5], ["Gd", "6c", 0, 0, 0.2768], ["B", "9d", 0.7529, 0, 0], ["B", "18f", 0.0801, 0.5626, 0.2741], ["B", "18f", 0.0972, 0.8679, 0.1385], ["O", "18f", 0.0061, 0.8206, 0.0796], ["O", "18f", 0.0122, 0.4971, 0.2018], ["O", "18f", 0.0286, 0.5928, 0.3407], ["O", "18f", 0.0569, 0.1659, 0.2022], ["O", "18f", 0.0685, 0.1426, 0.6119]], "relaxed_in": "r²SCAN", "starting_structure": "a measured one from the Crystallography Open Database"}, "values": {"sites": {"Gd": {"isomer_shift_mm_per_s": 0.49, "quadrupole_coupling_mm_per_s": -1.86, "Vzz_1e21_V_per_m2": -4.23, "asymmetry": 0, "Vzz_axis": "along c"}}}, "ground_state": {"method": "r²SCAN", "program": "dft", "energy_above_hull_meV_per_atom": 6, "magnetic_order": "ferromagnetic", "kind_of_order_is_decided_in_this_method": false}, "notes_on_the_results": {"notes": ["No hyperfine field is given, since in our tests at Eu and Gd its contact part was 3 to 8 times the whole measured field.", "The remaining notes are on the crystal's structure and ground state.", "The magnetic order is undecided, since the lowest states are too close to rank with confidence."]}, "run_times": {"this_property": ["r²SCAN single point with electric field gradients (55 atoms, 54 k-points, spin-polarised): 1.9 min on 16 vCPUs (AMD EPYC)."]}}